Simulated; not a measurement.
{"formula": "CuPdIrS4", "space_group": "Imma", "property": "Mössbauer parameters", "of": {"nucleus": "193Ir"}, "method": {"name": "r²SCAN", "program": "dft", "known_error": "These runs use's own PAW data, which differ from the ground state's."}, "notes": ["Spin–orbit coupling is left out, which can move the gradients at and beside Ir. In our tests it moved some heavy elements' by next to nothing, and Bi's in Bi₂Se₃ by over half.", "The remaining notes are on the crystal's structure and ground state.", "r²SCAN puts Cu's and Ag's filled d levels too high, so such a compound's gap is typically 0.6 to 1.1 eV too narrow, and can close."], "structure": {"cell": {"a": 6.979, "b": 7.039, "c": 9.87}, "sites": [["Cu", "4e", 0, 0.25, 0.6256], ["Pd", "4c", 0.25, 0.25, 0.25], ["Ir", "4a", 0, 0, 0], ["S", "8h", 0, 0.0157, 0.2396], ["S", "8i", 0.2273, 0.25, 0.0066]], "relaxed_in": "r²SCAN", "starting_structure": "a calculated one from the Alexandria database"}, "values": {"sites": {"Ir": {"isomer_shift_mm_per_s": -0.52, "quadrupole_splitting_mm_per_s": -1.73, "Vzz_1e21_V_per_m2": -11.2, "asymmetry": 0.13, "Vzz_axis": "at 47° to its shortest bond (to S)"}}}, "ground_state": {"method": "r²SCAN", "program": "dft", "energy_above_hull_meV_per_atom": 25, "magnetic_order": "none"}, "notes_on_the_results": {"notes": ["The parameters are for atoms at rest. Velocities are for the γ ray of 73 keV. The splitting has the sign of eQVzz, for the ground level's tabulated quadrupole moment Q of +751 mb (Stone, IAEA, INDC(NDS)-0833, 2021).", "By Löwdin's projections in the DFT code, Ir's d orbitals hold 7.80 electrons, and dxy + dx²−y² − (dxz + dyz)/2 − dz² is −0.05, with z along the axis of Vzz. These counts move charge from anions to cations, so they compare only between sites with like neighbours, and to about 0.03 electron. A positive imbalance makes Vzz more positive, but uneven p orbitals, which aren't counted, often outweigh it.", "The isomer shift is against Ir metal, from the density at the nucleus by a straight line that is fitted to the measured shifts of 7 sites. So few sites make the known error itself unsure, and five of them are complex ions, which we calculated in salts of our own choice."]}, "run_times": {"this_property": ["r²SCAN single point with electric field gradients (14 atoms, 9×9×9 k-mesh): 84 s on 4 vCPUs (Intel Xeon).", "r²SCAN single point with electric field gradients on a coarser k-mesh as a check (14 atoms, 7×7×7 k-mesh): 55 s on 4 vCPUs (Intel Xeon).", "r²SCAN single point (14 atoms, 7×7×7 k-mesh): 13 s on 16 vCPUs (AMD EPYC).", "Together these used 13 vCPU-minutes."]}}